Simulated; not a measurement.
{"formula": "Ca2Rh3CuGe4", "space_group": "P-4m2", "property": "plasma frequency and Fermi velocity", "method": {"name": "r²SCAN", "program": "The DFT code and BoltzTraP2 26.3.1", "known_error": "In our tests on 28 metals, its plasma frequencies missed the measured ones by 13% in the median and were mostly too high, most of all in the magnets Fe and FeSn, at 1.7 and 2.6 times the measured."}, "notes": ["BoltzTraP2 interpolated the bands from 720 irreducible k-points. The sums over the Fermi surface are at 300 K, without spin–orbit coupling. The plasma frequency is Drude's, unscreened. All electrons are taken to have one mean free path λ, which isn't calculated. Correlations that make electrons heavier are left out."], "structure": {"cell": {"a": 4.226, "c": 9.985}, "sites": [["Ca", "2g", 0, 0.5, 0.2507], ["Rh", "1a", 0, 0, 0], ["Rh", "2g", 0, 0.5, 0.6285], ["Cu", "1b", 0.5, 0.5, 0], ["Ge", "1c", 0.5, 0.5, 0.5], ["Ge", "1d", 0, 0, 0.5], ["Ge", "2g", 0, 0.5, 0.8735]], "relaxed_in": "r²SCAN", "starting_structure": "a calculated one from the Alexandria database"}, "values": {"plasma_frequency_eV": 4.34, "rms_fermi_velocity_1e5_m_per_s": 4.79, "resistivity_times_mean_free_path_1e-16_ohm_m2": 13.2, "lowest_plasma_frequency_eV": 2.99, "highest_plasma_frequency_eV": 4.88, "resistivity_times_mean_free_path_along_best_axis_1e-16_ohm_m2": 10.4, "resistivity_times_mean_free_path_along_worst_axis_1e-16_ohm_m2": 27.8}, "ground_state": {"method": "r²SCAN", "program": "dft", "energy_above_hull_meV_per_atom": 117, "magnetic_order": "none"}, "notes_on_the_results": {"notes": ["The plasma frequency is 4.88 eV in the ab plane and 2.99 along c, with a root mean square of 4.34. On their own k-mesh, these sums have 0.56 states per eV and atom at the Fermi level.", "The resistivity times λ is 10.4 × 10⁻¹⁶ Ω m² in the ab plane and 27.8 along c, with a harmonic mean of 13.2."]}, "run_times": {"this_property": ["r²SCAN single point with band energies (10 atoms, 256 k-points, bands at 50 k-points): 56 s on 4 vCPUs (Intel Xeon).", "r²SCAN single point with band energies, 6 runs (10 atoms, 256 k-points): from 17 s (bands at 126 k-points) to 55 s (bands at 320 k-points) on 16 vCPUs, summing to 3.9 min.", "BoltzTraP2, band interpolation and Boltzmann transport, 4 runs (10 atoms, 8 bands): from 4 s (50 irreducible k-points) to 7 s (720 irreducible k-points) on 4 vCPUs (AMD EPYC), summing to 20 s.", "Together these used 67 vCPU-minutes."]}}